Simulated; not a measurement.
{"material": "amorphous Si₆₂N₃₈ at 2.821 g/cm³", "nominal_atomic_percent": {"N": 38.0, "Si": 62.0}, "how_its_cells_were_made": "Learned potentials (NEPs) cooled 6 melts of about 100 atoms (starting temperature 3100 to 3500 K) at 5.4 to 25 K/ps, at the stated density. Of several coolings of each, the amorphous one of lowest energy was annealed by the learned potential PET-MAD. The amorphous ones were 6 from NEP89. VASP, in r²SCAN+rVV10 without spin, then relaxed each glass's atoms at 0 K. Springs hindered gas molecules from forming while it was hot. The density is an input. So fast a quench leaves far more dangling bonds than a real film has, and the composition may really crystallise or unmix.", "cell": "Number 4 of 6. One cell's values scatter about the glass's.", "atoms_in_the_cell": {"N": 38, "Si": 62}, "structure": {"method": "A learned potential's quench, last relaxed in r²SCAN+rVV10 by our DFT code.", "cubic_cell_side_angstrom": 11.02, "positions_angstrom": {"N": [[4.49, 0.53, 6.71], [5.63, 8.23, 1.52], [3.58, 2.84, 5.08], [6.54, 0.87, 8.69], [8.67, 4.84, 11.01], [5.03, 2.99, 7.74], [2.63, 8.8, 8.19], [3.91, 1.01, 9.52], [8.04, 7.29, 7.67], [8.26, 9.49, 9.3], [4.03, 0.32, 4.03], [5.19, 2.64, 2.79], [6.93, 4.62, 4.05], [3.31, 5.17, 0.13], [9.83, 7.06, 9.75], [1.77, 10.76, 2.32], [1.6, 1.4, 0.01], [7.09, 4.66, 7.0], [3.75, 4.92, 3.06], [2.4, 2.54, 2.42], [5.65, 9.84, 10.26], [9.58, 4.97, 2.86], [4.43, 7.39, 9.99], [1.65, 7.25, 10.18], [0.08, 9.49, 9.31], [0.85, 6.26, 1.54], [5.9, 4.97, 9.66], [9.52, 4.88, 8.22], [6.0, 5.08, 1.35], [0.56, 4.79, 10.16], [7.85, 3.03, 1.89], [6.35, 9.57, 7.4], [7.15, 7.22, 10.51], [9.07, 5.9, 5.5], [1.56, 0.55, 8.19], [10.67, 3.1, 1.17], [4.11, 0.62, 1.2], [2.93, 9.63, 10.91]], "Si": [[7.58, 8.61, 6.61], [0.32, 9.43, 5.76], [2.48, 1.1, 1.49], [10.96, 1.98, 4.27], [7.02, 8.61, 2.5], [6.98, 5.5, 10.95], [4.94, 1.34, 8.18], [0.7, 10.84, 3.73], [5.77, 10.57, 6.09], [1.23, 9.87, 8.04], [9.94, 5.35, 9.84], [9.39, 7.95, 2.92], [0.77, 3.18, 2.54], [2.96, 5.27, 7.77], [1.3, 1.23, 6.56], [5.73, 8.18, 10.82], [5.03, 0.89, 2.65], [6.44, 3.83, 2.54], [3.42, 1.13, 5.46], [4.9, 6.91, 5.71], [8.87, 2.47, 5.16], [4.05, 7.89, 2.3], [9.62, 10.21, 3.14], [4.26, 3.81, 6.38], [0.9, 3.49, 5.86], [4.28, 5.61, 1.55], [6.14, 8.55, 4.69], [4.28, 5.66, 9.69], [0.11, 8.05, 10.25], [9.72, 1.66, 9.13], [1.65, 5.77, 0.07], [6.38, 3.87, 8.41], [9.66, 10.4, 9.76], [2.98, 7.54, 7.0], [4.24, 10.79, 10.72], [3.33, 6.3, 4.07], [7.47, 2.09, 9.55], [8.31, 7.75, 9.33], [8.66, 4.68, 4.32], [6.08, 4.93, 5.57], [7.08, 10.98, 2.62], [10.32, 7.15, 5.08], [4.01, 9.57, 4.1], [1.24, 5.78, 5.05], [2.22, 9.25, 1.52], [10.91, 1.72, 0.16], [7.7, 1.53, 0.93], [9.93, 1.19, 6.77], [6.72, 10.22, 8.95], [3.68, 3.24, 3.38], [9.21, 4.0, 1.44], [1.4, 3.85, 8.88], [8.46, 5.7, 7.11], [10.5, 3.54, 7.64], [2.25, 1.57, 9.43], [0.34, 5.35, 2.91], [9.58, 0.06, 0.96], [2.96, 8.29, 9.82], [9.07, 10.22, 5.71], [7.43, 0.68, 4.82], [0.23, 7.95, 1.52], [2.17, 8.3, 4.93]]}}, "density": {"method": "It's an input.", "g_per_cm3": 2.82}, "pressure": {"method": "The static pressure at that density, in r²SCAN+rVV10 by our DFT code.", "known_error": "It was within 1.5 GPa of VASP's in 19 films. It depends on the quench, and isn't a prediction of a deposited film's stress.", "gpa": 0.3}, "thermal_conductivity": {"method": "Calculated by the harmonic theory of Allen and Feldman, in r²SCAN+rVV10 without spin, by our plane-wave PAW DFT code. That relaxed the cell's atoms again at its volume, to 0.003 eV/Å, and found its force constants by perturbation theory, at 500 eV and the k-point (¼, ¼, ¼). They were interpolated to 4×4×4 wavevectors. The long-ranged forces of the Born charges are left out in this cell, where the filled and empty levels at that k-point, which may be a defect's, lie within 0.5 eV, and the levels there are smeared by 0.05 eV. A mode's diffusivity sums its couplings to the others by the heat flux, and we gave that sum's delta function a Gaussian's standard deviation of 1.4 meV, which is four spacings of the lower half of the modes. The modes have Bose–Einstein statistics, and the structure is frozen at every temperature. Anharmonicity, the long free paths of sound waves, any electrons' heat and a film's interfaces are left out.", "known_error": "It failed its check, and can read far too low. For 17 films of silicon nitride, silicon and carbon at room temperature, it gave a median 0.7 of the measured value, and 0.4 to 1.0 for eight in ten. It told them apart no better than one constant does. Hydrogenated silicon came out at a third of the measured value, and a bulk diamond-like carbon at under a tenth. Three carbon films read 0.8 to 1.5 at room temperature, and 0.4 to 0.9 at 100 K.", "cautions": ["Some of these results are doubtful; see the notes after them."], "at_300_k_w_per_m_k": 1.05, "along_x_y_and_z_at_300_k_w_per_m_k": [1.04, 1.06, 1.05], "by_temperature_w_per_m_k": {"100 K": 0.47, "150 K": 0.708, "200 K": 0.868, "250 K": 0.975, "300 K": 1.05, "400 K": 1.14, "500 K": 1.19, "600 K": 1.22}, "notes_on_the_results": {"cautions": ["In this cell, halving or doubling the Gaussian changes the value at 100 K by 15%."]}}, "run_times": ["r²SCAN+rVV10 relaxation, perturbation theory and Allen–Feldman sums in our DFT code (100 atoms): 531 s on 16 vCPUs (AMD EPYC)."]}